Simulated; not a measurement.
{"formula": "Rb2K3OsO6", "space_group": "C2/m", "property": "a calculation that gave no result", "of": {"calculation": "magnetocrystalline anisotropy", "settings": {"functional": "r2SCAN", "self-consistent": false}}, "method": {"name": "magnetocrystalline anisotropy, for the crystal as relaxed in r²SCAN", "program": "dft"}, "notes": ["The remaining notes are on the crystal's structure and ground state.", "The magnetic orders were compared without spin–orbit coupling, which is strong on Os, and can change which is lowest.", "r²SCAN can choose the wrong magnetic order, or give one to a crystal that really has none."], "caution": "The crystal's structure or ground state is in some doubt; see the notes after the results.", "structure": {"cell": {"a": 6.572, "b": 11.328, "c": 6.14, "beta": 111.2}, "sites": [["Rb", "4g", 0, 0.1669, 0], ["K", "2c", 0, 0, 0.5], ["K", "4h", 0, 0.3381, 0.5], ["Os", "2b", 0, 0.5, 0], ["O", "4i", 0.3292, 0, 0.1847], ["O", "8j", 0.1842, 0.3797, 0.1982]], "relaxed_in": "r²SCAN", "starting_structure": "a calculated one from the Alexandria database"}, "ground_state": {"method": "r²SCAN", "program": "dft", "energy_above_hull_meV_per_atom": 12, "magnetic_order": "antiferromagnetic"}, "notes_on_the_results": {"notes": ["The anisotropy is not settled, since second variation couldn't be solved, and self-consistent runs alone aren't made for an order of so low a symmetry. The finest k-mesh has 45 points, with a smearing of 0.05 eV.", "The remaining notes are on the crystal's structure and ground state.", "Without a U, the gap in r²SCAN of a compound with moments on an open d shell can be several times too narrow."]}, "run_times": {"this_calculation": ["r²SCAN single point with force-theorem magnetic anisotropy, stopped by an error (24 atoms, 45 k-points, spin-polarised): 1.9 min on 16 vCPUs (Intel Xeon).", "r²SCAN single point (24 atoms, 45 k-points, spin-polarised): 49 s on 16 vCPUs (Intel Xeon).", "pymatgen, Ewald sums of magnetic dipoles: 1 s on 4 vCPUs (AMD EPYC).", "Together these used 44 vCPU-minutes."]}}